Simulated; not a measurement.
{"formula": "LaRh3Cu2", "space_group": "P6/mmm", "property": "orbital make-up of the electronic states", "method": {"name": "r²SCAN, with Löwdin's projections of the states", "program": "our DFT code", "known_error": "In our tests on 61 crystals, our DFT code and VASP agreed within 0.05 eV on a centre and 1 point on a share nine times in ten, but another choice of orbitals often changes a share by 10 to 60% of itself, and typically moves a centre by 0.1 eV, or by 0.3 for an early metal's d and 0.7 for a metal's p."}, "notes": ["Our DFT code projects the states on free atoms' orbitals, made orthogonal by Löwdin's method, and our own script averages over energy, so counts and shares are approximate.", "A shell's centre is the mean energy of the middle 80% of its filled states, over all its element's atoms, and its marks are the means around their 10% and 90% points. Its count includes its share of the bonds, so a formally empty shell has one too.", "Energies are from the Fermi level, and states are counted down to −12 eV, or −17 for La 5d. A shell may have gaps between its marks, so its centre is a mean and needn't be a level. Weight in a distant band can pull a mark far out, and the centre too.", "Densities of states are of both spins, and are converged to about 5%, except beside narrow peaks and in dips. Those at the Fermi level are averaged over about 0.1 eV, so beside a steep edge they take in its tail.", "The rest of the states lies in shells that aren't named, such as most elements' outer s, or in no orbital, as between the atoms. Most metals' empty p shells aren't projected on, so their neighbours' counts and shares take in part of that weight.", "The d shell of La is wide enough to take in part of the neighbours' states, so its weight in the filled states and at the Fermi level can be too high.", "The f shell of La is empty in the free atom, so its count is mixed in from other states, and its weight in the filled states and at the Fermi level depends much on the projection."], "caution": "The crystal's structure or ground state is in some doubt; see the notes after the results.", "values": {"filled_shells": {"La 5d": {"electrons_per_atom": 2.1, "centre_eV": -2.72, "lower_mark_eV": -4.9, "upper_mark_eV": -0.9}, "La 4f": {"electrons_per_atom": 0.2, "centre_eV": -1.74, "lower_mark_eV": -4.0, "upper_mark_eV": -0.4}, "Rh 4d": {"electrons_per_atom": 8.3, "centre_eV": -2.39, "lower_mark_eV": -4.6, "upper_mark_eV": -0.6}, "Cu 3d": {"electrons_per_atom": 9.6, "centre_eV": -3.1, "lower_mark_eV": -4.3, "upper_mark_eV": -1.6}}, "states_at_the_fermi_level_per_eV_per_atom": 0.72, "mean_states_per_eV_per_atom_in_ranges_from_the_fermi_level": {"−1.5 to 0 eV": 1.19, "−0.3 to 0 eV": 0.59, "0 to 0.3 eV": 0.88, "0 to 1.5 eV": 0.53}, "shares_at_the_fermi_level_percent": {"Rh 4d": 73, "Cu 3d": 11, "La 5d": 4, "La 4f": 1, "the rest": 10}, "states_at_the_fermi_level_per_eV_per_atom_of_its_element": {"La 5d": 0.17, "La 4f": 0.046, "Rh 4d": 1.05, "Cu 3d": 0.24}}, "structure": {"cell": {"a": 5.323, "c": 4.038}, "sites": [["La", "1a", 0, 0, 0], ["Rh", "3g", 0.5, 0, 0.5], ["Cu", "2c", "1/3", "2/3", 0]], "relaxed_in": "r²SCAN", "starting_structure": "a calculated one from the Alexandria database"}, "ground_state": {"method": "r²SCAN", "program": "our DFT code", "energy_above_hull_meV_per_atom": 17, "magnetic_order": "antiferromagnetic", "kind_of_order_is_decided_in_this_method": false}, "notes_on_the_results": {"notes": ["Within 1.5 eV of the Fermi level the density of states, per eV and atom and averaged over about 0.1 eV, is highest (1.60) at the lower end of that range. Within 1.5 eV of the Fermi level it is lowest (0.27) at +1.30 eV.", "The remaining notes are on the crystal's structure and ground state.", "The magnetic order is undecided, since the lowest states are too close to rank with confidence. Only some starts reach its moments, and DFT often gives such a metal moments that the real one lacks, so this one's may not be real."]}, "run_times": {"this_property": ["Our DFT code, r²SCAN single point with density of states (12 atoms, 320 k-points, 1,568-point k-mesh for the density of states, spin-polarised): 37 s on 16 vCPUs (Intel Xeon)."]}}